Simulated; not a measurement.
{"formula": "Ni", "space_group": "Fm-3m", "property": "magnetocrystalline anisotropy and orbital moments", "method": {"name": "r²SCAN with spin–orbit coupling, by second variation with a local stand-in for r²SCAN's exchange–correlation kernel in the spins' response", "program": "dft", "known_error": "We haven't tested its orbital moments against measurements."}, "notes": ["Orbital moments are means over a site's atoms, within atomic spheres, in second variation, and positive where parallel to the atom's spin.", "The finest k-mesh has 3,375 points, with 21 empty bands and a smearing of 0.1 eV.", "The remaining notes are on the crystal's structure and ground state.", "r²SCAN can give a metal moments that are too large, or that the real one lacks, and can choose the wrong order."], "caution": "The crystal's structure or ground state is in some doubt; see the notes after the results.", "values": {"anisotropy_constant_MJ_per_m3": null, "spin_magnetisation_T": 0.79, "orbital_moments_μB": {"spins along a": {"Ni": 0.044}}}, "measured": ["Measured: saturation magnetisation 0.6083 T (fcc, 288 K, from measured specific magnetization and density).", "Measured: saturation magnetisation 0.641 T.", "Measured: saturation magnetisation 0.641 T (fcc, 0 K, bulk)."], "structure": {"cell": {"a": 3.478}, "sites": [["Ni", "4a", 0, 0, 0]], "relaxed_in": "r²SCAN", "starting_structure": "a measured one from the Crystallography Open Database"}, "ground_state": {"method": "r²SCAN", "program": "dft", "energy_above_hull_meV_per_atom": 0, "magnetic_order": "ferromagnetic"}, "notes_on_the_results": {"notes": ["Spin–orbit coupling is added to the collinear state by second variation. In r²SCAN the spin moments within atomic spheres are Ni 0.78 μB.", "The crystal and its order are cubic, so to second order in the coupling no direction is favoured. The fourth-order constant that is left isn't calculated. In a metal it is usually some hundredths of a MJ/m³, but can be much more where an atom has a large orbital moment.", "The remaining notes are on the crystal's structure and ground state.", "Only estimates put some other structures of this formula higher, so one may still be lower. They rest partly on a stored DFT result in the DFT code's r²SCAN, and partly on a structure that a learned potential relaxed, and DFT didn't."]}, "run_times": {"this_property": ["r²SCAN single point with force-theorem magnetic anisotropy (1 atom, 15×15×15 k-mesh, spin-polarised): 4 s on 4 vCPUs (AMD EPYC)."]}}